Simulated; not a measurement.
{"formula": "NbCo4Pt", "space_group": "F-43m", "property": "magnetic ground state among collinear orders", "method": {"name": "r²SCAN", "program": "dft", "known_error": "On metals of V to Ni other than oxides and halides in our tests, it told rightly whether a magnet has a net moment or is an antiferromagnet in 82 of 96, made strong magnets' net moments 14% too large on average, and gave moments to 13 of 22 that have no magnetic order. Its competing phases and elements may have used any of our builds. Put on one zero, their energies agreed within 0.13 meV per atom in nine of ten, but about one magnetic run in fifty ended in another state."}, "notes": ["The moments are spins alone, and a site's is that within a sphere whose radius is about 0.4 of its atom's shortest bond.", "The values with spin–orbit coupling rest on a further run, with no atom moved and the spins started along c. All the others leave it out.", "Moments that are too large can reverse the polarisation's sign, as they do in iron.", "r²SCAN puts the magnetic metals Cr, Fe and Co too low in energy beside many of their compounds, so one that has been made can seem unstable, most of all where that element is among its competing phases.", "In our tests r²SCAN made most magnetic metals' net moments too large, a few by over half. A weak moment can be several times too large, and even a large one may not be real."], "caution": "Some of these results are doubtful; see the notes after them.", "structure": {"cell": {"a": 6.708}, "sites": [["Nb", "4a", 0, 0, 0], ["Co", "16e", 0.6256, 0.6256, 0.6256], ["Pt", "4c", 0.25, 0.25, 0.25]], "relaxed_in": "r²SCAN", "starting_structure": "a calculated one from the Alexandria database"}, "values": {"magnetic_order": "ferrimagnetic", "kind_of_order_is_decided_in_this_method": true, "net_moment_μB_per_formula_unit": 6.62, "magnetisation_T": 1.02, "site_moments_μB": {"Nb": -0.51, "Co": 1.9, "Pt": 0.1}, "spin_polarisation_at_fermi_level_percent": -68, "with_spin_orbit": {"sizes_of_spin_moments_μB": {"Nb": 0.53, "Co": 1.88}, "net_spin_moment_μB_per_formula_unit": 6.48}, "without_it_on_the_same_k_points": {"sizes_of_spin_moments_μB": {"Nb": 0.54, "Co": 1.88}, "net_spin_moment_μB_per_formula_unit": 6.44}, "list_of_orders": [{"order": "parallel spins on Co with Nb opposed", "energy_meV_per_magnetic_atom": 0}, {"order": "spins opposed in half of the Co–Co pairs at 2.36 Å and none at 2.38 Å", "energy_meV_per_magnetic_atom": 96}, {"order": "spins opposed in none of the Co–Co pairs at 2.36 Å and half at 2.38 Å", "energy_meV_per_magnetic_atom": 102}, {"order": "spins opposed in none of the Co–Co pairs at 2.36 Å and 2/3 at 2.38 Å", "energy_meV_per_magnetic_atom": 133}]}, "ground_state": {"method": "r²SCAN", "program": "dft", "energy_above_hull_meV_per_atom": 30}, "notes_on_the_results": {"notes": ["By their coarse meshes of k-points, the list's energies can be several meV off.", "The polarisation is averaged over about 0.1 eV, and is negative since it favours the minority spin.", "This is the lowest state found from nine collinear starts. The list's distances and energies, per Co, are from rougher runs with fewer k-points, on the structure relaxed from parallel spins. With the two compared states relaxed and with the full k-points, the best other state whose large spins aren't parallel lies 62 meV per Co higher. The list leaves out further states, from +140 up.", "The best other state, which lay at +96 meV per Co in the rougher runs, has relaxed into a structure that differs from the ground state's by a strain of up to 2.0% and shifts of up to 0.07 Å. A start with parallel spins that is relaxed from there reaches no clearly lower form."]}}